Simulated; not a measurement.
{"material": "amorphous Zr₃₅Al₂₇Ti₂₁Si₁₇ oxide", "family": "optical oxide films and glasses", "design": {"base": "Zr", "second": "Al", "second_percent": 27, "third": "Si", "third_percent": 17, "fourth": "Ti", "fourth_percent": 21}, "nominal_atomic_percent": {"Al": 9.42, "O": 65.1, "Si": 5.93, "Ti": 7.33, "Zr": 12.22}, "method": "One cell of this glass, which learned potentials quenched from the melt and DFT then relaxed. One cell's values scatter about the glass's. Springs kept the hot anions from pairing. So fast a quench leaves more disorder than a real glass has, and the composition may really crystallise or unmix. VASP then calculated the cells in r²SCAN+rVV10 at one k-point, without spin. A cell counts as relaxed if no force is over 0.15 eV/Å. A learned potential proposes how the ions follow a strain or a field, and directions in which it slides are pinned. That can leave one cell's modulus a fifth too high. The moduli are Voigt's averages, an upper bound. Neighbours are counted within 1.32 times the cation's usual distance to its three nearest anions, and their means are over the cations. The mean bond length averages each kind of bond's median. The formation energy is from the elements' crystals and molecules, whose runs had their own cutoff and k-meshes, with no correction. The electrons' responses are plain r²SCAN's. The spectrum is of independent electrons on a finer mesh, with the empty bands raised by HSE06's shift. Tauc's line is fitted where α is 30,000 to 200,000 per cm, and no gap is given where it ends well below the cells' lowest transitions. The index is at 633 nm, from ε∞ in a finite field, with that spectrum's dispersion.", "check_against_measurements": {"summary": "Against measurements on dense films and bulk glasses of oxides and oxynitrides, this method's mean error, and its root-mean-square error in a change, were: density 1% low and 5% (45 cases); Young's modulus 18% low and 21% (29 cases); index 1% high and 3% (34 cases); dielectric constant κ 3% low and 37% (76 cases); Tauc gap 13% low and 23% (31 cases, and 1 with no value). Over amorphous materials of all sorts, they were 1% high and 2% for 50 bond lengths, and 1% high and 13% for 53 coordination numbers. No formation energy or thermal conductivity was compared.", "properties": {"density": {"bar": "met", "least_change_taken_as_resolved": "12%"}, "Young's modulus": {"bar": "missed, with an error in a change of 21% (23% among films), against a bar of 11% and 64% for predicting no change", "least_change_taken_as_resolved": "26%"}, "refractive index": {"bar": "missed, with an error in a change of 4.1% among films, against a bar of 3.5% and 19% for predicting no change", "least_change_taken_as_resolved": "7%"}, "dielectric constant κ": {"bar": "missed, with an error in a change of 37% (45% among films), against a bar of 15% and 90% for predicting no change", "least_change_taken_as_resolved": "57%"}, "Tauc gap": {"bar": "missed, with an error in a change of 23%, against a bar of 9% and 39% for predicting no change", "least_change_taken_as_resolved": "26%"}, "mean bond length": {"bar": "missed, with an error in a change of 2.7% among films, against a bar of 2% and 22% for predicting no change", "least_change_taken_as_resolved": "4%"}, "mean coordination number": {"bar": "missed, with an error in a change of 13% (15% among films), against a bar of 10% and 69% for predicting no change", "least_change_taken_as_resolved": "17%"}}}, "known_limit": "In the comparison with measurements, five of nine films with much La or Zr had a calculated κ of 1.6 to 1.8 times the measured one, though two of LaLuO₃ had a third too little. So a rise in κ that comes from adding either may not be real.", "atoms_in_the_cell": {"Al": 10, "O": 65, "Si": 6, "Ti": 7, "Zr": 12}, "density_g_per_cm3": 4.057, "youngs_modulus_gpa": 127.909, "mean_coordination": 5.371, "mean_bond_length_angstrom": 1.937, "formation_energy_ev_per_atom": -3.341, "static_dielectric_constant": 15.064, "refractive_index": 1.987, "tauc_gap_ev": 4.454, "bulk_modulus_gpa": 103.091, "shear_modulus_gpa": 49.454, "electronic_dielectric_constant": 3.82, "hse06_gap_between_levels_at_gamma_ev": 4.622, "failures": [], "structure_from_the_learned_potential": {"cubic_cell_side_angstrom": 10.608, "positions_angstrom": {"Al": [[3.345, 7.412, 6.624], [5.954, 7.593, 4.705], [4.225, 8.38, 2.607], [8.002, 1.358, 5.148], [4.043, 0.267, 6.407], [10.183, 1.282, 3.353], [1.781, 9.242, 4.51], [3.299, 7.753, 10.114], [2.541, 1.231, 3.696], [4.189, 1.5, 1.551]], "O": [[1.813, 8.369, 6.072], [5.622, 0.271, 7.616], [4.288, 6.265, 10.213], [7.805, 5.71, 6.926], [4.413, 2.084, 6.381], [7.371, 1.497, 1.898], [7.187, 3.061, 5.458], [6.768, 7.187, 9.12], [5.261, 2.88, 1.199], [0.589, 7.745, 3.975], [3.087, 4.22, 0.991], [1.491, 9.947, 9.972], [4.113, 9.084, 6.724], [3.02, 0.703, 7.835], [3.359, 3.292, 8.949], [4.05, 8.781, 0.889], [8.274, 8.961, 8.074], [6.68, 8.093, 6.228], [6.754, 2.044, 9.642], [6.365, 0.96, 4.398], [4.665, 6.723, 7.675], [7.383, 4.387, 2.181], [0.509, 10.329, 3.779], [6.435, 9.575, 10.151], [1.458, 4.89, 8.663], [3.765, 4.23, 5.389], [9.486, 7.347, 10.164], [9.254, 6.419, 2.588], [2.232, 7.655, 8.587], [1.874, 5.636, 3.416], [2.615, 8.914, 2.981], [1.78, 7.496, 0.488], [4.266, 7.036, 5.022], [10.204, 6.833, 7.485], [8.654, 0.195, 3.798], [10.385, 0.604, 1.445], [5.619, 8.916, 3.57], [5.297, 0.044, 1.67], [4.201, 6.626, 2.45], [10.501, 8.54, 1.765], [4.933, 4.478, 3.319], [4.277, 0.873, 10.333], [4.105, 1.942, 3.352], [0.6, 5.241, 0.41], [8.61, 3.061, 8.018], [2.528, 0.843, 1.929], [1.243, 2.347, 4.011], [9.948, 2.803, 2.367], [8.263, 0.459, 6.579], [8.947, 2.661, 0.012], [9.013, 0.611, 9.084], [2.862, 0.085, 5.006], [0.044, 10.058, 7.409], [4.195, 9.131, 9.277], [7.005, 6.424, 3.954], [6.278, 4.654, 10.339], [2.267, 5.914, 6.364], [9.174, 7.852, 5.332], [10.54, 4.655, 5.153], [7.878, 9.145, 2.06], [1.189, 2.873, 6.541], [6.898, 6.716, 1.334], [0.925, 2.496, 0.012], [5.79, 4.0, 7.83], [9.642, 2.132, 4.954]], "Si": [[7.687, 5.949, 2.581], [4.912, 9.959, 0.056], [8.324, 2.042, 9.227], [9.107, 10.347, 7.705], [10.253, 2.166, 0.942], [0.333, 3.09, 5.179]], "Ti": [[8.41, 7.453, 6.899], [3.584, 5.585, 4.04], [5.619, 5.763, 8.958], [6.781, 10.574, 2.84], [7.072, 2.977, 0.972], [1.917, 3.962, 10.291], [7.416, 3.995, 7.018]], "Zr": [[4.929, 5.051, 1.264], [0.677, 6.549, 2.03], [2.664, 3.982, 7.131], [4.866, 1.916, 8.585], [0.562, 6.616, 9.359], [1.904, 9.72, 8.06], [9.466, 8.878, 3.455], [5.22, 2.911, 4.665], [1.409, 9.815, 1.295], [7.794, 8.086, 0.189], [5.825, 8.865, 7.981], [0.477, 6.549, 5.615]]}}, "structure_relaxed_by_dft": {"cubic_cell_side_angstrom": 10.598, "positions_angstrom": {"Al": [[3.327, 7.394, 6.636], [5.944, 7.586, 4.714], [4.216, 8.376, 2.605], [7.988, 1.361, 5.145], [4.046, 0.272, 6.399], [10.173, 1.282, 3.359], [1.776, 9.233, 4.505], [3.297, 7.741, 10.098], [2.538, 1.23, 3.685], [4.181, 1.503, 1.541]], "O": [[1.8, 8.346, 6.053], [5.612, 0.265, 7.592], [4.292, 6.257, 10.199], [7.752, 5.724, 6.945], [4.405, 2.089, 6.368], [7.36, 1.476, 1.883], [7.177, 3.057, 5.442], [6.751, 7.189, 9.134], [5.258, 2.879, 1.185], [0.59, 7.747, 3.96], [3.092, 4.221, 0.997], [1.505, 9.919, 9.942], [4.076, 9.078, 6.743], [3.026, 0.715, 7.834], [3.375, 3.302, 8.944], [4.036, 8.769, 0.887], [8.267, 8.951, 8.072], [6.671, 8.098, 6.228], [6.755, 2.032, 9.628], [6.353, 0.952, 4.396], [4.67, 6.717, 7.66], [7.363, 4.375, 2.19], [0.499, 10.32, 3.793], [6.429, 9.572, 10.14], [1.477, 4.892, 8.664], [3.784, 4.249, 5.391], [9.481, 7.338, 10.163], [9.238, 6.41, 2.591], [2.248, 7.636, 8.558], [1.863, 5.634, 3.423], [2.605, 8.904, 2.976], [1.783, 7.486, 0.479], [4.256, 7.036, 5.026], [10.19, 6.818, 7.467], [8.635, 0.204, 3.792], [10.377, 0.598, 1.447], [5.611, 8.9, 3.57], [5.278, 0.038, 1.67], [4.203, 6.625, 2.451], [10.489, 8.531, 1.762], [4.919, 4.468, 3.306], [4.272, 0.873, 10.32], [4.101, 1.939, 3.339], [0.602, 5.235, 0.405], [8.614, 3.072, 8.007], [2.521, 0.838, 1.919], [1.241, 2.344, 4.008], [9.931, 2.799, 2.369], [8.252, 0.471, 6.585], [8.941, 2.666, 0.015], [9.028, 0.614, 9.081], [2.866, 0.084, 4.998], [0.046, 10.024, 7.384], [4.184, 9.126, 9.271], [6.99, 6.405, 3.974], [6.289, 4.649, 10.321], [2.256, 5.905, 6.366], [9.16, 7.844, 5.318], [10.515, 4.658, 5.138], [7.87, 9.133, 2.067], [1.186, 2.884, 6.541], [6.876, 6.702, 1.345], [0.928, 2.486, 0.013], [5.793, 3.976, 7.814], [9.628, 2.131, 4.952]], "Si": [[7.675, 5.939, 2.594], [4.904, 9.951, 0.06], [8.326, 2.044, 9.215], [9.106, 10.338, 7.699], [10.246, 2.162, 0.944], [0.329, 3.093, 5.175]], "Ti": [[8.411, 7.45, 6.895], [3.581, 5.588, 4.031], [5.622, 5.75, 8.938], [6.769, 10.557, 2.842], [7.069, 2.966, 0.971], [1.923, 3.956, 10.292], [7.412, 3.996, 7.002]], "Zr": [[4.944, 5.055, 1.263], [0.677, 6.544, 2.026], [2.671, 3.985, 7.126], [4.868, 1.918, 8.576], [0.563, 6.608, 9.343], [1.926, 9.709, 8.03], [9.456, 8.874, 3.456], [5.212, 2.912, 4.655], [1.41, 9.793, 1.274], [7.786, 8.079, 0.194], [5.814, 8.855, 7.978], [0.479, 6.547, 5.594]]}}, "run_times": ["melt and quench on the learned potential PET-MAD-S 1.6 (with VASP's single points, to correct its pressure), 6 runs (98 to 103 atoms): 4,514 to 8,905 s each on 4 vCPUs (AMD EPYC, Intel Xeon).", "r²SCAN+rVV10 relaxation in VASP, 6 runs (98 to 103 atoms): 299 to 785 s each on 16 vCPUs (AMD EPYC, Intel Xeon).", "r²SCAN response to a field in VASP, 4 runs (98 to 103 atoms): 1,020 to 2,819 s each on 16 vCPUs (AMD EPYC, Intel Xeon).", "r²SCAN+rVV10 force constants in VASP, 4 runs (98 to 103 atoms): 496 to 1,203 s each on 16 vCPUs (AMD EPYC).", "r²SCAN+rVV10 elastic constants in VASP, 5 runs (100 to 103 atoms): 796 to 1,546 s each on 16 vCPUs (AMD EPYC, Intel Xeon).", "HSE06 levels in VASP, 4 runs (98 to 103 atoms): 171 to 316 s each on 16 vCPUs (AMD EPYC, Intel Xeon).", "r²SCAN optical spectrum in VASP, 4 runs (98 to 103 atoms): 621 to 1,185 s each on 16 vCPUs (AMD EPYC, Intel Xeon).", "r²SCAN+rVV10 elastic constants in VASP, with no result: 900 s on 16 vCPUs (Intel Xeon)."]}